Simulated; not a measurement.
{"subject": "A step of wet etching: the Ge–H bond of Ge(GeH₃)(OH)₂–H, attacked in water by HF, with 3 further water molecules", "context": "The cluster is a free molecule that stands for one site of germanium, with no lattice to hold it. The etchant is met in dilute HF. Clusters and etchants are crossed systematically, so this needn't be a workable etch, and one step's rate isn't a film's etch rate.", "cluster_smiles": "[OH][Ge:1]([OH])([GeH3])[H:2]", "etchant_smiles": "[FH:3]", "numbered_atoms": "1 is the centre, 2 leaves it, and 3 or an atom like it attacks. Protons on N, O, S and halogens are free to move, so the names are of the starting forms.", "total_charge": 0, "method": {"search": "A learned potential (OrbMol-v2), with a correction for the solvent that we fitted to DFT, searched at random for the complexes, intermediates and saddles, with protons passing directly or by way of the other molecules. It kept only paths on which the named etchant breaks the named bond, though a water may bind the centre too, and which leave the cluster's other bonds whole. So an attack by another of the molecules, on another bond or on a capping group may be faster. Most of that search ran on a quicker network that we taught to copy the potential, which then refined the lowest. All structures are closed shells, so no path by way of radicals, or of the solid's own electrons and holes, was searched.", "structures_and_vibrations": "B3LYP-D4 in PySCF, in a C-PCM continuum of water with SMD's radii (but at least 2 Å for metals), then converged the lowest candidates, followed each saddle downhill to both its ends by relaxations in short steps, and gave the vibrations, by differences of its forces. Its basis is def2-SVP on H to F, and def2-TZVP on heavier atoms without the main groups' f functions, with diffuse functions on N, chalcogens and halogens. Every structure, vibration and energy here is from DFT or beyond. ", "energies": "Final energies are single points by PySCF, in the def2-TZVPD basis with density fitting, in SMD's continuum of water at 25 °C, with SMD18's radii for Br and I and at least 2 Å for each metal. Elements past Kr have def2's scalar-relativistic core potentials, and there is no other relativity, no spin–orbit coupling and no counterpoise correction. The second continuum is C-PCM, with 1.2 times the van der Waals radii (1.32 Å for H, and at least 2.4 Å for metals) and no surface tensions. The values in a vacuum are on the same structures. There most ions with two or more negative charges don't bind their last electrons, which only the basis holds in. CCSD(T) is a composite estimate of its basis limit in a vacuum, with ωB97M-V's solvation energy added: Hartree–Fock in quadruple zeta, MP2's correlation extrapolated from triple and quadruple zeta (both by PySCF), and Psi4's DLPNO-CCSD(T) less its local MP2 in triple zeta, with its normal cut-offs, but for a tight one on pairs and looser ones on triples. The bases are jun-cc-pV(n+d)Z for H, B to F and Al to Cl, cc-pwCVnZ for the d block, and aug-cc-pwCVnZ less its highest diffuse shell for the heavier p block, with core potentials from Cu on. The d block's outer cores and the heavier p block's d shells are correlated, and other cores are frozen. On 14 small reactions of ours, the local approximation was 0.014 eV (0.6% of their mean size) from canonical CCSD(T) on average, and at most 0.04 eV (3%), and bound every complex a little too weakly.", "charges_and_bond_orders": "Charges, Wiberg's bond orders (both in intrinsic atomic orbitals) and frontier levels are ωB97M-V's in SMD. Atoms are numbered by their lines in that point's own structure, and angles are in degrees.", "free_energies": "A free energy adds to each method's energy the zero-point and thermal terms of a rigid rotor and harmonic oscillator, with Grimme's free-rotor entropy for soft modes, at 1 mol/L. Each state is the lowest arrangement that was found for it, with no symmetry number or entropy of conformers, so values are for one bond. Changes of conformer and of hydrogen bonds, the moves of protons away from an intermediate's centre or within the reactants' and products' complexes, and a metal's uptake of water are all taken to be fast.", "barriers_and_rates": "The barrier is the largest rise in free energy along the path, from the separate reactants, their complex, or any intermediate that is reached before that rise's top. B3LYP-D4, with estimated thermal terms, judges which minima off the path are so reached. But where such a minimum seemed deep enough to raise the barrier, and its way in lay within about 30 kJ/mol of that top, ωB97M-V at 25 °C settles it for all methods. Every method's barrier is along the path that is lowest by ωB97M-V, which needn't be its own lowest. Rates are Eyring's, with no tunnelling or recrossing. The continuum is that of pure water at 25 °C at every temperature, which is a rough stand-in for a hot or concentrated bath, and its own entropy is counted in the energy. Bringing molecules together costs a gas's entropy here, so a barrier from the separate reactants probably grows too fast with temperature, by roughly 15 kJ/mol in 100 K, and these rates give no reliable activation energy."}, "known_errors": "These calculations missed their check against measurements, in every method. On 31 measured rates of molecules in water, ωB97M-V's barriers are 13 kJ/mol (17%) off on average, which is over a hundredfold in rate. It orders 49 of 53 clearly different pairs of molecules' rates rightly, but its differences are about as far off as the measured ones are large. Against 19 etch rates of Si, Ge and their compounds, each taken as one site's barrier, it's 27 kJ/mol (30%) off, and orders only 16 of 21 clear pairs rightly, so it doesn't predict selectivities. Its 22 activation energies are 30 kJ/mol (51%) too low on average. No molecule tested an oxidation, fluoride's attack on Si, or any bond of Si or Ge but Si–O, and nothing tested HfO₂, ZrO₂, a low-k film or any III–V compound but AlN. For bonds of Ge, ωB97M-V rightly makes SiGe slower than Si in TMAH, but with a barrier 40 kJ/mol (46%) too high. That of Ge in H₂O₂ is 57 (83%) too high, which wrongly makes it slower than Si there, though it really etches far faster. In our own tests, three new searches in place of the one, with an earlier and less thorough way of following them up, moved 102 barriers by 4 kJ/mol (6%) on average, 13 of them by over 10, and by at most 26. Converging and vibrating the structures again in a triple-zeta basis on every atom moved 21 smaller cases' barriers by 1.2 kJ/mol (1.4%) on average, and by at most 4. The forces leave out the grid's response. Adding it, on a finer grid, moved 34 structures' free energies by 0.3 kJ/mol on average (0.4% of a typical barrier), and by at most 3.", "separate_reactants": {"about": "The zero of every level is the cluster alone at 1 mol/L, and the etchant together with its waters at 1 mol/L, each in the continuum.", "cluster": {"centre": "Ge2", "centre's_charge": 1.05, "centre's_neighbours": [{"atoms": "Ge2–H6", "group": "H, which leaves", "length_ang": 1.534, "bond_order": 0.93, "charge": -0.1}, {"atoms": "Ge2–O1", "group": "OH", "length_ang": 1.823, "bond_order": 0.74, "charge": -0.89, "hydrogen_bonds_accepted": 0, "angle_from_the_leaving_atom": 103}, {"atoms": "Ge2–O3", "group": "OH", "length_ang": 1.823, "bond_order": 0.74, "charge": -0.89, "hydrogen_bonds_accepted": 0, "angle_from_the_leaving_atom": 103}, {"atoms": "Ge2–Ge4", "group": "GeH₃", "length_ang": 2.439, "bond_order": 0.94, "charge": 0.25, "angle_from_the_leaving_atom": 121}], "highest_filled_eV": -9.793, "lowest_empty_eV": 1.009}, "etchant_with_its_waters": {"molecules": "HF + 3 H₂O", "highest_filled_eV": -11.694}}, "mechanism": "associative: the centre takes a new group, and the bond breaks afterwards", "lowest_path_found": [{"point": "the reactants' complex", "molecules": "Ge₂H₆O₂ + HF + 3 H₂O", "free_energy_at_25_C_kJ_per_mol": {"ωB97M-V": 21.0, "PBE0-D3(BJ)": 14.8, "r²SCAN-D4": 13.9, "LC-ωPBE-D3(BJ)": 20.5, "ωB97M-V in C-PCM": 21.9}, "energy_without_thermal_terms_by_ωB97M-V_kJ_per_mol": -36.0, "centre": "Ge2", "centre's_charge": 1.04, "centre's_neighbours": [{"atoms": "Ge2–H5", "group": "H, which leaves", "length_ang": 1.534, "bond_order": 0.92, "charge": -0.09}, {"atoms": "Ge2–O1", "group": "OH", "length_ang": 1.816, "bond_order": 0.75, "charge": -0.85, "hydrogen_bonds_accepted": 1, "angle_from_the_leaving_atom": 103}, {"atoms": "Ge2–O3", "group": "OH", "length_ang": 1.84, "bond_order": 0.7, "charge": -0.84, "hydrogen_bonds_accepted": 1, "angle_from_the_leaving_atom": 104}, {"atoms": "Ge2–Ge4", "group": "GeH₃", "length_ang": 2.438, "bond_order": 0.94, "charge": 0.27, "angle_from_the_leaving_atom": 122}]}, {"point": "saddle 1", "what": "Between the two ends of its descents, Ge2–F6 forms, H15 moves from F6 to O9 and H21 moves from O9 to O8.", "unstable_mode_per_cm": "657i", "that_mode_mostly_changes": ["O8–H21", "O9–H21"], "free_energy_at_25_C_kJ_per_mol": {"ωB97M-V": 55.4, "PBE0-D3(BJ)": 52.5, "r²SCAN-D4": 44.5, "LC-ωPBE-D3(BJ)": 54.7, "ωB97M-V in C-PCM": 57.8}, "energy_without_thermal_terms_by_ωB97M-V_kJ_per_mol": 5.1, "note": "By ωB97M-V, with the thermal terms, it lies under a neighbouring minimum, and so is no barrier from that side.", "centre": "Ge2", "centre's_charge": 1.06, "centre's_neighbours": [{"atoms": "Ge2–H5", "group": "H, which leaves", "length_ang": 1.533, "bond_order": 0.91, "charge": -0.11}, {"atoms": "Ge2–O1", "group": "OH", "length_ang": 1.876, "bond_order": 0.65, "charge": -0.93, "hydrogen_bonds_accepted": 0, "angle_from_the_leaving_atom": 96}, {"atoms": "Ge2–O3", "group": "OH", "length_ang": 1.852, "bond_order": 0.67, "charge": -0.84, "hydrogen_bonds_accepted": 1, "angle_from_the_leaving_atom": 111}, {"atoms": "Ge2–Ge4", "group": "GeH₃", "length_ang": 2.431, "bond_order": 0.94, "charge": 0.25, "angle_from_the_leaving_atom": 127}, {"atoms": "Ge2–F6", "group": "F", "length_ang": 2.274, "bond_order": 0.2, "charge": -0.67, "hydrogen_bonds_accepted": 1, "angle_from_the_leaving_atom": 80}], "other_changing_bonds": [{"atoms": "F6–H15", "length_ang": 1.368, "bond_order": 0.24}, {"atoms": "O8–H21", "length_ang": 1.224, "bond_order": 0.41}, {"atoms": "O9–H15", "length_ang": 1.057, "bond_order": 0.6}, {"atoms": "O9–H21", "length_ang": 1.195, "bond_order": 0.43}]}, {"point": "intermediate 1", "what": "an adduct", "molecules": "Ge₂H₆O₂F⁻ + H₃O⁺ + 2 H₂O", "free_energy_at_25_C_kJ_per_mol": {"ωB97M-V": 61.5, "PBE0-D3(BJ)": 61.8, "r²SCAN-D4": 50.6, "LC-ωPBE-D3(BJ)": 65.2, "ωB97M-V in C-PCM": 60.7}, "energy_without_thermal_terms_by_ωB97M-V_kJ_per_mol": -6.0, "centre": "Ge2", "centre's_charge": 1.04, "centre's_neighbours": [{"atoms": "Ge2–H5", "group": "H, which leaves", "length_ang": 1.535, "bond_order": 0.9, "charge": -0.12}, {"atoms": "Ge2–O1", "group": "OH", "length_ang": 1.873, "bond_order": 0.64, "charge": -0.82, "hydrogen_bonds_accepted": 1, "angle_from_the_leaving_atom": 117}, {"atoms": "Ge2–O3", "group": "OH", "length_ang": 1.913, "bond_order": 0.58, "charge": -0.89, "hydrogen_bonds_accepted": 1, "angle_from_the_leaving_atom": 90}, {"atoms": "Ge2–Ge4", "group": "GeH₃", "length_ang": 2.429, "bond_order": 0.94, "charge": 0.27, "angle_from_the_leaving_atom": 127}, {"atoms": "Ge2–F6", "group": "F", "length_ang": 2.098, "bond_order": 0.3, "charge": -0.69, "hydrogen_bonds_accepted": 1, "angle_from_the_leaving_atom": 83}]}, {"point": "saddle 2", "what": "Between the two ends of its descents, Ge2–H5 breaks and H19 moves from O8 to H5.", "unstable_mode_per_cm": "678i", "that_mode_mostly_changes": ["O8–H19", "H5–H19"], "free_energy_at_25_C_kJ_per_mol": {"ωB97M-V": 119.5, "PBE0-D3(BJ)": 110.5, "r²SCAN-D4": 93.1, "LC-ωPBE-D3(BJ)": 124.9, "ωB97M-V in C-PCM": 113.7}, "energy_without_thermal_terms_by_ωB97M-V_kJ_per_mol": 66.6, "centre": "Ge2", "centre's_charge": 1.27, "centre's_neighbours": [{"atoms": "Ge2–H5", "group": "H, which leaves", "length_ang": 1.815, "bond_order": 0.35, "charge": -0.22}, {"atoms": "Ge2–O1", "group": "OH", "length_ang": 1.827, "bond_order": 0.7, "charge": -0.84, "hydrogen_bonds_accepted": 1, "angle_from_the_leaving_atom": 86}, {"atoms": "Ge2–O3", "group": "OH", "length_ang": 1.829, "bond_order": 0.7, "charge": -0.84, "hydrogen_bonds_accepted": 1, "angle_from_the_leaving_atom": 86}, {"atoms": "Ge2–Ge4", "group": "GeH₃", "length_ang": 2.442, "bond_order": 0.9, "charge": 0.29, "angle_from_the_leaving_atom": 88}, {"atoms": "Ge2–F6", "group": "F", "length_ang": 1.883, "bond_order": 0.47, "charge": -0.66, "hydrogen_bonds_accepted": 0, "angle_from_the_leaving_atom": 175}], "other_changing_bonds": [{"atoms": "H5–H19", "length_ang": 0.961, "bond_order": 0.45}, {"atoms": "O8–H19", "length_ang": 1.303, "bond_order": 0.36}]}, {"point": "the products' complex", "molecules": "Ge₂H₅O₂F + H₂ + 3 H₂O", "free_energy_at_25_C_kJ_per_mol": {"ωB97M-V": -18.4, "PBE0-D3(BJ)": -8.3, "r²SCAN-D4": -20.0, "LC-ωPBE-D3(BJ)": -9.8, "ωB97M-V in C-PCM": -19.9}, "energy_without_thermal_terms_by_ωB97M-V_kJ_per_mol": -49.8, "centre": "Ge2", "centre's_charge": 1.37, "centre's_neighbours": [{"atoms": "Ge2–H5", "group": "H₂, which leaves", "length_ang": 4.723, "bond_order": 0, "charge": 0.0}, {"atoms": "Ge2–O1", "group": "OH", "length_ang": 1.783, "bond_order": 0.82, "charge": -0.89, "hydrogen_bonds_accepted": 0}, {"atoms": "Ge2–O3", "group": "OH", "length_ang": 1.78, "bond_order": 0.82, "charge": -0.89, "hydrogen_bonds_accepted": 0}, {"atoms": "Ge2–Ge4", "group": "GeH₃", "length_ang": 2.433, "bond_order": 0.93, "charge": 0.32}, {"atoms": "Ge2–F6", "group": "F", "length_ang": 1.825, "bond_order": 0.54, "charge": -0.58, "hydrogen_bonds_accepted": 1}]}], "barrier": {"at_25_C_kJ_per_mol": {"ωB97M-V": 119.5, "PBE0-D3(BJ)": 110.5, "r²SCAN-D4": 93.1, "LC-ωPBE-D3(BJ)": 124.9, "ωB97M-V in C-PCM": 113.7}, "range_over_the_methods_kJ_per_mol": 31.8, "that_range_as_percent_of_ωB97M-V's_barrier": 27, "by_ωB97M-V_it_runs": "from the separate reactants to saddle 2", "its_parts_by_ωB97M-V_kJ_per_mol": {"energy_in_a_vacuum": 28.5, "the_continuum": 38.1, "zero_point_energy": 0.5, "thermal_enthalpy": -1.0, "minus_T_times_entropy": 53.3}, "the_same_rise_by_the_structures'_B3LYP-D4_kJ_per_mol": 117.0}, "rates": [{"celsius": 25, "barrier_by_ωB97M-V_kJ_per_mol": 119.5, "log10_of_the_rate_per_second_with_1_mol_per_L_of_etchant": {"ωB97M-V": -8.1, "PBE0-D3(BJ)": -6.6, "r²SCAN-D4": -3.5, "LC-ωPBE-D3(BJ)": -9.1, "ωB97M-V in C-PCM": -7.1}, "log10_of_the_dilute_rate_constant_from_the_separate_reactants_by_ωB97M-V_L_per_mol_s": -8.1}, {"celsius": 80, "barrier_by_ωB97M-V_kJ_per_mol": 129.8, "log10_of_the_rate_per_second_with_1_mol_per_L_of_etchant": {"ωB97M-V": -6.3, "PBE0-D3(BJ)": -5.0, "r²SCAN-D4": -2.4, "LC-ωPBE-D3(BJ)": -7.1, "ωB97M-V in C-PCM": -5.5}}], "other_minima": [{"point": "intermediate 2", "what": "an adduct", "molecules": "Ge₂H₇O₂F + 3 H₂O", "free_energy_at_25_C_kJ_per_mol": {"ωB97M-V": 13.4, "PBE0-D3(BJ)": 19.1, "r²SCAN-D4": 15.8, "LC-ωPBE-D3(BJ)": 18.4, "ωB97M-V in C-PCM": 9.6}, "energy_without_thermal_terms_by_ωB97M-V_kJ_per_mol": -45.7, "centre": "Ge2", "centre's_charge": 1.08, "centre's_neighbours": [{"atoms": "Ge2–H5", "group": "H, which leaves", "length_ang": 1.534, "bond_order": 0.9, "charge": -0.1}, {"atoms": "Ge2–O1", "group": "OH", "length_ang": 1.828, "bond_order": 0.71, "charge": -0.84, "hydrogen_bonds_accepted": 1, "angle_from_the_leaving_atom": 112}, {"atoms": "Ge2–O3", "group": "OH₂", "length_ang": 2.416, "bond_order": 0.2, "charge": -0.75, "hydrogen_bonds_accepted": 0, "angle_from_the_leaving_atom": 80}, {"atoms": "Ge2–Ge4", "group": "GeH₃", "length_ang": 2.436, "bond_order": 0.94, "charge": 0.26, "angle_from_the_leaving_atom": 127}, {"atoms": "Ge2–F6", "group": "F", "length_ang": 1.849, "bond_order": 0.52, "charge": -0.65, "hydrogen_bonds_accepted": 0, "angle_from_the_leaving_atom": 98}]}], "net_reaction": {"about": "That bond's reaction with the neutral reagent, between separate molecules in the continuum with no explicit water, each at 1 mol/L but for water, which is pure. Against eight measured equilibria, ωB97M-V's net reactions are 28 kJ/mol (109%) too favourable for the four in which HF replaces a borate's OH, and 6 (47%) off on average for the rest. Against the NBS tables (Wagman et al., J. Phys. Chem. Ref. Data 11, Suppl. 2, 1982), ωB97M-V in SMD hydrates a lone HF 14 kJ/mol (43%) too weakly, and a water 4 kJ/mol (16%) too strongly, which by itself makes the side with HF too high.", "smiles": "F + [OH][GeH]([OH])[GeH3] >> [H][H] + [OH][Ge]([OH])([F])[GeH3]", "free_energy_at_25_C_kJ_per_mol": {"ωB97M-V": -57.3, "PBE0-D3(BJ)": -48.9, "r²SCAN-D4": -64.4, "LC-ωPBE-D3(BJ)": -51.9, "CCSD(T)": -51.0, "ωB97M-V in C-PCM": -57.8}, "energy_without_thermal_terms_by_ωB97M-V_kJ_per_mol": -54.0}, "other_saddles_or_held_points": {"about": "These are the structures' own B3LYP-D4 energies, with no thermal terms, above the reactants' complex. None is on the paths above.", "list": [{"between": ["an adduct", "a side reaction's product"], "is_a_saddle": true, "energy_kJ_per_mol": 34.2, "changing_bonds_ang": ["O–Ge 2.69", "F–H 1.41", "O–H 1.05", "O–H 1.20", "O–H 1.22"]}, {"between": ["the reactants' complex", "an adduct"], "is_a_saddle": true, "energy_kJ_per_mol": 34.3, "changing_bonds_ang": ["O–H 1.22", "Ge–O 2.68", "F–H 1.41", "O–H 1.20", "O–H 1.05"]}, {"between": ["the reactants' complex", "intermediate 2"], "is_a_saddle": true, "energy_kJ_per_mol": 42.2, "changing_bonds_ang": ["O–H 1.14", "Ge–F 2.77", "F–H 1.31", "O–H 1.08", "O–H 1.29"]}, {"between": ["the products' complex", "intermediate 2"], "is_a_saddle": true, "energy_kJ_per_mol": 122.4, "changing_bonds_ang": ["Ge–H 1.79", "H–H 1.00", "O–H 1.24", "O–H 1.02", "O–H 1.57"]}, {"between": ["the reactants' complex", "the products' complex"], "is_a_saddle": true, "energy_kJ_per_mol": 122.5, "changing_bonds_ang": ["Ge–H 1.79", "Ge–F 1.94", "H–H 0.98", "O–H 1.26"]}]}, "starts_in_the_search": 9596, "series": ["Ge–H, with OH or GeH₃ on the centre, in which what changes is the number of GeH₃ groups on the centre", "Ge(GeH₃)–H, with H or OH on the centre, in which what changes is the number of OH groups on the centre", "Ge(GeH₃)(OH)₂–H with each etchant"], "structures_ang": {"the separate cluster": ["O -1.047 -1.792 -0.688", "Ge -0.960 -0.060 -0.128", "O -1.459 -0.061 1.626", "Ge 1.295 0.834 -0.391", "H -0.234 -2.281 -0.481", "H -2.161 0.590 -0.828", "H -0.713 -0.266 2.212", "H 1.329 2.286 0.114", "H 2.259 -0.032 0.440", "H 1.692 0.783 -1.876"], "the reactants' complex": ["O 0.781 0.578 -1.070", "Ge 1.299 0.945 0.632", "O 0.837 -0.543 1.611", "Ge 0.097 2.885 1.490", "H 2.830 0.892 0.555", "F -2.255 -2.042 -0.370", "O -0.006 -2.630 0.122", "O 1.440 -1.871 -2.026", "O -1.960 0.576 -1.078", "H -1.248 -2.321 -0.151", "H 0.100 -0.359 2.216", "H 0.457 4.112 0.636", "H -1.409 2.590 1.382", "H 0.486 3.126 2.958", "H -2.148 -0.347 -0.798", "H 0.515 -2.494 -0.716", "H 0.324 -1.905 0.721", "H 1.018 -1.991 -2.890", "H 1.244 -0.933 -1.766", "H -0.208 0.607 -1.143", "H -2.195 1.123 -0.312"], "saddle 1": ["O 1.075 0.913 3.006", "Ge 1.534 0.316 1.288", "O 0.610 -1.286 1.373", "Ge 0.546 1.987 -0.176", "H 3.025 0.119 1.583", "F 2.219 -0.535 -0.707", "O -2.960 0.075 -0.649", "O -1.083 -1.849 -0.538", "O 0.593 -1.479 -2.234", "H 0.191 1.311 3.023", "H 0.232 -1.374 2.263", "H 1.663 2.832 -0.818", "H -0.275 1.317 -1.291", "H -0.380 2.920 0.634", "H 1.334 -1.044 -1.618", "H -3.547 0.087 0.124", "H -2.507 0.934 -0.629", "H -0.503 -1.638 0.262", "H -1.787 -1.143 -0.566", "H 0.317 -0.800 -2.870", "H -0.299 -1.663 -1.459"], "intermediate 1": ["O 1.120 -0.240 -0.950", "Ge -0.369 0.761 -0.410", "O -1.528 -0.459 -1.319", "Ge -0.606 2.846 -1.633", "H -1.019 0.390 0.931", "F 1.059 1.684 0.818", "O 1.135 -2.108 0.752", "O 1.491 -0.274 2.537", "O -1.290 -2.696 0.152", "H 1.915 0.283 -0.755", "H -1.332 -0.539 -2.266", "H 0.782 3.297 -2.127", "H -1.544 2.668 -2.844", "H -1.182 3.930 -0.703", "H 1.228 -1.418 -0.025", "H 0.156 -2.410 0.653", "H 1.217 -1.497 1.569", "H 0.838 -0.199 3.250", "H 1.341 0.522 1.954", "H -1.953 -2.636 0.857", "H -1.458 -1.906 -0.441"], "saddle 2": ["O -0.467 -1.129 -1.102", "Ge 0.936 -0.874 0.041", "O 1.719 0.768 -0.149", "Ge 1.437 -2.396 1.884", "H -0.250 -0.038 1.131", "F 2.127 -1.616 -1.214", "O 0.329 3.066 -0.522", "O -1.634 1.675 0.612", "O -2.742 0.309 -1.390", "H -1.959 -0.297 -1.341", "H 2.509 0.682 -0.708", "H 2.465 -3.453 1.450", "H 1.982 -1.541 3.040", "H 0.110 -3.054 2.295", "H -0.160 -1.610 -1.888", "H 0.206 3.228 -1.470", "H 0.900 2.257 -0.466", "H -0.999 2.305 0.159", "H -0.832 0.691 0.903", "H -3.505 -0.234 -1.139", "H -2.173 1.262 -0.124"], "the products' complex": ["O -1.749 -0.527 0.493", "Ge -1.173 0.820 -0.523", "O -0.140 1.932 0.406", "Ge -2.893 1.886 -1.874", "H 3.546 0.637 -0.477", "F 0.027 -0.002 -1.626", "O 1.459 -2.233 -0.803", "O 0.402 -1.791 1.657", "O 1.318 0.691 2.338", "H -1.023 -0.997 0.974", "H 0.409 1.481 1.104", "H -2.186 2.911 -2.766", "H -3.560 0.776 -2.694", "H -3.878 2.552 -0.906", "H 0.973 -1.482 -1.201", "H 0.838 -2.095 0.820", "H 1.115 -3.020 -1.254", "H 0.334 -2.567 2.234", "H 2.264 0.745 2.133", "H 2.844 0.532 -0.205", "H 1.072 -0.250 2.169"], "intermediate 2": ["O 0.586 0.488 -1.788", "Ge -1.125 0.936 -1.324", "O -0.074 2.321 0.354", "Ge -2.109 -0.278 0.545", "H -1.525 2.324 -1.841", "F -1.815 -0.069 -2.715", "O 1.245 -1.795 1.441", "O 1.686 0.878 1.791", "O 1.063 -2.154 -1.265", "H 0.374 -1.986 1.820", "H 0.600 1.819 0.891", "H -1.395 0.061 1.861", "H -3.594 0.117 0.638", "H -1.995 -1.782 0.245", "H 0.407 3.065 -0.040", "H 1.232 0.948 -1.229", "H 1.145 -1.979 0.472", "H 1.542 -0.093 1.647", "H 2.608 1.037 1.538", "H 0.880 -1.216 -1.523", "H 0.264 -2.642 -1.516"]}, "run_times": ["search by a learned potential (OrbMol-v2) plus a model of solvation, 2 runs (11 to 21 atoms): 238 to 1,643 s each on 16 vCPUs (AMD EPYC).", "convergence of saddles, with the descents to their ends, by B3LYP-D4 in C-PCM water, in PySCF, 10 runs (21 atoms): 66 to 712 s each on 8 vCPUs (AMD EPYC, Intel Xeon).", "relaxation of the lowest candidates by B3LYP-D4 in C-PCM water, in PySCF, 4 runs (21 atoms): 261 to 355 s each on 8 vCPUs (AMD EPYC).", "vibrations by B3LYP-D4 in C-PCM water, in PySCF, 6 runs (21 atoms): 424 to 625 s each on 16 vCPUs (AMD EPYC, Intel Xeon).", "def2-TZVPD single points in PySCF, in four functionals in SMD water, and in ωB97M-V also in C-PCM and a vacuum, 13 runs (2 to 21 atoms): 5 to 623 s each on 4 vCPUs (AMD EPYC, Intel Xeon).", "search by a learned potential (OrbMol-v2) plus a model of solvation, 4 runs (2 to 10 atoms): 11 to 240 s each on 4 vCPUs (AMD EPYC).", "relaxation of the lowest candidates by B3LYP-D4 in C-PCM water, in PySCF, 5 runs (2 to 11 atoms): 12 to 233 s each on 4 vCPUs (AMD EPYC).", "vibrations by B3LYP-D4 in C-PCM water, in PySCF, 5 runs (2 to 11 atoms): 4 to 180 s each on 4 vCPUs (AMD EPYC)."]}